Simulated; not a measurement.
{"formula": "TlMnBr4", "space_group": "P-1", "property": "altermagnetism and spin splitting", "method": {"name": "r²SCAN+U+rVV10 (U = 1.7 eV on Mn)", "program": "dft", "known_error": "Its classing of a given order agreed with a second analysis for all 137 antiferromagnets in our tests, so it is as sure as the calculated order and structure."}, "notes": ["The values leave out spin–orbit coupling.", "The remaining notes are on the crystal's structure and ground state.", "In our tests on five chlorides and bromides, the gap in r²SCAN with a U was up to 1.5 eV too narrow.", "r²SCAN+U+rVV10 can choose the wrong magnetic order, or give one to a crystal that really has none."], "values": {"is_altermagnet": false, "largest_spin_moment_within_a_sphere_μB": 4.01}, "structure": {"cell": {"a": 3.959, "b": 6.2, "c": 8.161, "alpha": 110.97, "beta": 90.32, "gamma": 102.14}, "sites": [["Tl", "1a", 0, 0, 0], ["Mn", "1f", 0.5, 0, 0.5], ["Br", "2i", 0.1449, 0.2437, 0.4269], ["Br", "2i", 0.3988, 0.7151, 0.1904]], "relaxed_in": "r²SCAN+U+rVV10 (U = 1.7 eV on Mn)", "starting_structure": "a calculated one from the Alexandria database"}, "ground_state": {"method": "r²SCAN+U+rVV10", "program": "dft", "energy_above_hull_meV_per_atom": 120, "magnetic_order": "antiferromagnetic"}, "notes_on_the_results": {"notes": ["In the calculated order, spins are opposed in all of the Mn–Mn pairs at 3.96 Å. The real crystal's pattern can be another.", "It isn't an altermagnet, since a translation takes one spin's atoms to the other's, which makes the two spins' bands the same at every k-point. None of the orders that were searched is one."]}}